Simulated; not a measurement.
{"formula": "In7IrTaO8", "space_group": "F-43m", "property": "lattice thermal conductivity", "of": {"temperature_K": 300}, "method": {"name": "harmonic phonons by finite displacements in r²SCAN", "program": "Our DFT code for the forces and phonopy 4.13 for the interpolation, with our own scripts for the force constants and sums", "known_error": "In our tests of r²SCAN, 11 of 136 crystals with a measured structure had an imaginary mode, and in 7 crystals whose lowest mode was at 20i to 73i cm⁻¹, VASP's lay within 9 cm⁻¹ of it."}, "notes": ["The electrons are smeared by 0.15 eV, which weakens any anomaly that comes from the Fermi surface.", "The k-points can move a metal's low modes far: in our tests a denser mesh raised one by half in one metal, and made a large imaginary one real in another.", "The spectrum is that of this magnetic state, and weak moments that the real metal lacks could hide an instability.", "The values leave out spin–orbit coupling.", "The remaining notes are on the crystal's structure and ground state.", "Without a U, r²SCAN can turn an insulating oxide or halide with moments into a metal.", "r²SCAN can give a metal moments that are too large, or that the real one lacks, and can choose the wrong order."], "caution": "Some of these results are doubtful; see the notes after them.", "structure": {"cell": {"a": 10.354}, "sites": [["In", "4a", 0, 0, 0], ["In", "24g", 0.5022, 0.25, 0.25], ["Ir", "4c", 0.25, 0.25, 0.25], ["Ta", "4b", 0.5, 0.5, 0.5], ["O", "16e", 0.603, 0.603, 0.603], ["O", "16e", 0.8713, 0.8713, 0.8713]], "relaxed_in": "r²SCAN", "starting_structure": "a calculated one from the Open Quantum Materials Database"}, "values": {"conductivity_W_per_m_K": null}, "ground_state": {"method": "r²SCAN", "program": "our DFT code", "energy_above_hull_meV_per_atom": 58, "magnetic_order": "ferromagnetic", "kind_of_order_is_decided_in_this_method": false}, "notes_on_the_results": {"notes": ["No conductivity was calculated, since the Boltzmann equation needs every phonon to be real.", "The imaginary modes weren't calculated again with more k-points, although too few can make one where the bands are steep.", "There are imaginary modes at 2 of the 3 wavevectors that were calculated. The lowest calculated mode is 317i cm⁻¹ at X. It has 96% of its kinetic energy on O. O moves furthest. So in r²SCAN the crystal would distort at 0 K, but that functional can invent such a mode in a magnetic metal. In our test it gave a stable ferromagnet (hcp Co) a mode of about 250i cm⁻¹ in two codes, where PBEsol has a real one at 266 cm⁻¹.", "The remaining notes are on the crystal's structure and ground state.", "The magnetic order is undecided, since the lowest states are too close to rank with confidence.", "The ground state's Fermi level lies about 1.1 eV above a gap of about 0.8 eV, with 1 electron between them for every 17 atoms."]}, "run_times": {"this_property": ["Our DFT code, r²SCAN single point (17 atoms, 6×6×6 k-mesh, spin-polarised): 60 s on 4 vCPUs (AMD EPYC).", "Our DFT code, r²SCAN single point, 29 runs (spin-polarised): from 70 s (17 atoms, 6×6×6 k-mesh) to 27 min (34 atoms, 108 k-points) on 16 vCPUs (AMD EPYC), summing to 3.3 h.", "phonopy, phonon spectrum and thermal properties from given force constants (17 atoms): 2 s on 4 vCPUs (AMD EPYC).", "phonopy, phonon density of states from given force constants (17 atoms): 2 s on 4 vCPUs (AMD EPYC).", "Together these used 52 vCPU-hours."]}}